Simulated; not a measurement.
{"formula": "Ba6RhPd2Ag", "space_group": "R3", "property": "relaxed structure and formation energy", "method": {"name": "r²SCAN", "program": "dft", "known_error": "On alloys and other crystals with few anions or none in our tests, it missed measured formation enthalpies by 0.05 eV per atom and volumes by 1.5% on average. Its competing phases and elements may have used any of our builds. Put on one zero, their energies agreed within 0.13 meV per atom in nine of ten, but about one magnetic run in fifty ended in another state."}, "notes": ["A learned potential took the relaxation's first steps, and DFT finished it. No distortion of lower symmetry was looked for, except any that an order of spins or orbitals brings, so the crystal may be unstable against one.", "The hull is built from a list of measured and predicted phases of these elements, in the same method. Most of those were relaxed by a learned potential and then loosely by DFT, which in a few left the potential's cell as it was.", "In our tests the cohesive energies of 22 transition metals missed by 0.4 eV per atom on average, and a compound carries its elements' errors in proportion.", "The states at the Fermi level are averaged over about 0.1 eV.", "A label such as Ba1 counts that element's sites, in the structure's order.", "The formation energy is relative to bcc Ba, fcc Rh, fcc Pd (ferromagnetic in r²SCAN, unlike the real metal; the moments lower that metal by about 10 meV per Pd atom) and fcc Ag.", "Our list of phases has no other structure of this formula, so none was compared.", "r²SCAN can give a metal moments that are too large, or that the real one lacks, and can choose the wrong order."], "caution": "Some of these results are doubtful; see the notes after them.", "structure": {"cell": {"a": 7.964, "c": 21.649}, "sites": [["Ba", "9b", 0.0016, 0.6534, 0], ["Ba", "9b", 0.007, 0.3659, 0.1749], ["Rh", "3a", 0, 0, 0.6019], ["Pd", "3a", 0, 0, 0.2341], ["Pd", "3a", 0, 0, 0.7471], ["Ag", "3a", 0, 0, 0.1003]], "relaxed_in": "r²SCAN", "before_relaxation": {"source": "a calculated one from the Alexandria database", "space_group": "R3", "cell": {"a": 8.03, "c": 21.734}, "sites": [["Ba", "9b", 0.0057, 0.6572, 0], ["Ba", "9b", 0.0069, 0.3663, 0.1743], ["Rh", "3a", 0, 0, 0.5986], ["Pd", "3a", 0, 0, 0.2355], ["Pd", "3a", 0, 0, 0.7462], ["Ag", "3a", 0, 0, 0.0994]]}}, "values": {"formation_energy_eV_per_atom": -0.331, "energy_above_hull_meV_per_atom": 47, "cohesive_energy_eV_per_atom": 3.2, "band_gap_eV": 0.0, "states_at_fermi_level_per_eV_per_atom": 0.45, "unenhanced_sommerfeld_coefficient_mJ_per_K2_per_mol_of_atoms": 1.06, "density_g_per_cm3": 5.23, "volume_Å3_per_atom": 39.64, "magnetic_order": "ferromagnetic", "kind_of_order_is_decided_in_this_method": false, "net_moment_μB_per_formula_unit": 0.45, "dimensions_of_bonding": 3, "is_polar": true, "nearest_neighbours_Å": {"Pd–Ag": 2.9, "Ba–Rh": 2.96, "Ba–Pd": 3.14}, "neighbours": {"Ba1": "1 Rh at 2.96 Å, 2 Pd at 3.14 and 3.37 Å and 1 Ag at 3.52 Å", "Ba2": "2 Pd at 3.16 and 3.30 Å, 1 Rh at 3.22 Å and 1 Ag at 3.31 Å", "Rh": "6 Ba (3 at 2.96 and 3 at 3.22 Å) and 1 Pd at 3.14 Å", "Pd1": "1 Ag at 2.90 Å and 6 Ba (3 at 3.16 and 3 at 3.37 Å)", "Pd2": "6 Ba (3 at 3.14 and 3 at 3.30 Å) and 1 Rh at 3.14 Å", "Ag": "1 Pd at 2.90 Å and 6 Ba (3 at 3.31 and 3 at 3.52 Å)"}, "lowest_mixture_of_other_formulas": [{"formula": "BaPd", "space_group": "P6_3/mmc", "share_of_atoms": 0.4, "formation_energy_eV_per_atom": -0.589, "structure_is_from": "the Materials Project"}, {"formula": "Ba3Rh", "space_group": "C2/m", "share_of_atoms": 0.4, "formation_energy_eV_per_atom": -0.224, "structure_is_by_analogy": true}, {"formula": "BaAg", "space_group": "Pnma", "share_of_atoms": 0.2, "formation_energy_eV_per_atom": -0.267, "structure_is_from": "the Materials Project"}], "energy_above_that_mixture_meV_per_atom": 47}, "notes_on_the_results": {"notes": ["The magnetic order is undecided, since no order with opposed spins was tried."]}, "run_times": {"relaxation_and_ground_state": ["The learned potential PET-MAD, first guess at the structure, which DFT may not use (10 atoms): 13 s on 4 vCPUs (AMD EPYC).", "r²SCAN single point, 2 runs (10 atoms): 19 s (98 k-points, light settings) and 28 s (3×3×3 k-mesh, spin-polarised) on 4 vCPUs (AMD EPYC).", "r²SCAN single point, 2 runs (10 atoms, 98 k-points, spin-polarised, light settings): 20 to 33 s each on 16 vCPUs (AMD EPYC).", "r²SCAN relaxation, 3 runs (10 atoms): from 32 s (245 k-points, 4 steps) to 46 s (100 k-points, spin-polarised, 5 steps) on 16 vCPUs (AMD EPYC), summing to 2.0 min.", "r²SCAN single point with band energies (10 atoms, 245 k-points, bands at 112 k-points, spin-polarised): 72 s on 16 vCPUs (AMD EPYC).", "Together these used 70 vCPU-minutes."]}}